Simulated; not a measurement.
{"formula": "KClO3", "space_group": "Pnma", "property": "surface energy and band edges", "of": {"face": "(0 1 1)", "termination": "O, with O at 0.11 Å and Cl at 0.60 Å beneath it as cut"}, "method": {"name": "r²SCAN on a slab, with HSE06 for the band edges that are marked so", "program": "dft", "known_error": "In our tests on ten faces, ionisation energies were on average 0.4 eV off in HSE06 and 0.8 in r²SCAN, and up to 1.1 and 1.7 too low (MgO), and seven faces' affinities 0.3 and 0.4 eV off on average, and up to 0.9 and 1.2; the surface energy is untested."}, "notes": ["The band edges are the crystal's own, and leave out the face's states in the gap.", "The cut breaks 12.6 K–O (2.81 to 3.08 Å) and 4.2 Cl–O (1.49 Å) bonds per nm², for the two new faces together.", "The slab is bare and stoichiometric. A learned potential (PET-OMat) chose its cut and starting positions, from which r²SCAN relaxed it, with its middle held. A reconstruction may have been missed.", "The remaining notes are on the crystal's structure and ground state.", "The gap in r²SCAN is typically 20 to 30% too narrow, by our tests."], "caution": "Some of these results are doubtful; see the notes after them.", "structure": {"cell": {"a": 13.143, "b": 5.571, "c": 4.654}, "sites": [["K", "4c", 0.1447, 0.25, 0.0177], ["Cl", "4c", 0.4129, 0.25, 0.9738], ["O", "4c", 0.4409, 0.25, 0.6631], ["O", "8d", 0.1527, 0.5351, 0.5212]], "relaxed_in": "r²SCAN", "starting_structure": "a calculated one from the Materials Project", "slab": {"atoms": 100, "thickness_A": 17.9, "surface_cell": {"a": 7.26, "b": 13.14, "gamma": 90.0}}}, "values": {"surface_energy_J_per_m2": 0.2, "ionisation_energy_eV": 6.88, "electron_affinity_eV": 0.79, "ionisation_energy_hse06_eV": 7.63, "electron_affinity_hse06_eV": 0.3, "gap_at_face_eV": 5.94, "filled_surface_states_above_valence_top_eV": 0.15, "tensile_surface_stress_averaged_over_directions_N_per_m": 0.3, "outer_atoms_move_out_from_slab_middle_A": {"O": 0.13}}, "ground_state": {"method": "r²SCAN", "program": "dft", "energy_above_hull_meV_per_atom": 105, "magnetic_order": "none"}, "notes_on_the_results": {"notes": ["Relaxing forms new Cl–O bonds of 1.48 Å in place of severed ones.", "It moves O atoms by up to 2.4 Å, so the values are of a face that has rearranged, and may no longer end as it was cut.", "The gap is wider than any in our tests, so the band edges may be off by more than in those.", "Another cut of this face gives 0.14 J/m²."]}, "run_times": {"this_property": ["The learned potential PET-OMat, first guess at the structure, which DFT may not use (20 atoms): 8 s on 4 vCPUs (AMD EPYC).", "The learned potential PET-OMat, screening and relaxations of candidate slabs, 3 runs (at most 128 atoms): from 2.9 min (1 face) to 11 min (12 faces) on 16 vCPUs (AMD EPYC), summing to 18 min.", "r²SCAN relaxation in a fixed cell, 9 runs (cell with vacuum): from 7 s (20 atoms, 12 k-points, 9 steps) to 1.9 min (100 atoms, 6 k-points, 7 steps) on 16 vCPUs, summing to 7.6 min.", "r²SCAN relaxation in a fixed cell (20 atoms, 12 k-points, cell with vacuum, 5 steps): 17 s on 4 vCPUs (Intel Xeon).", "r²SCAN single point, 10 runs: from 9 s (20 atoms, 20 k-points, cell with vacuum) to 45 s (60 atoms, 2 k-points, cell with vacuum) on 4 vCPUs (Intel Xeon), summing to 3.4 min.", "r²SCAN single point, 8 runs (cell with vacuum): from 9 s (40 atoms, 10 k-points) to 75 s (100 atoms, 6 k-points) on 16 vCPUs, summing to 4.5 min.", "r²SCAN single point with band energies, 5 runs (cell with vacuum): from 20 s (40 atoms, 20 k-points, bands at 28 k-points) to 2.4 min (100 atoms, 6 k-points, bands at 14 k-points) on 16 vCPUs, summing to 6.8 min.", "r²SCAN single point with band energies, 2 runs (20 atoms, bands at 1 k-point): 6 s (18 k-points) and 7 s (30 k-points) on 4 vCPUs (Intel Xeon).", "HSE06 single point with band energies (20 atoms, 18 k-points, bands at 5 k-points): 16 s on 16 vCPUs (Intel Xeon).", "HSE06 single point, 5 runs (cell with vacuum): from 11 s (20 atoms, 9 k-points) to 82 s (60 atoms, 2 k-points) on 16 vCPUs, summing to 3.3 min.", "Together these used 11 vCPU-hours.", "These runs were for 5 cuts of its faces together."]}}